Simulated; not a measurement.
{"film": "NiSi2", "face": "NiSi₂(111)", "precursor": "NiCp2", "co_reactants": ["SiCl4", "H2"], "abbreviations": {"CpH": "cyclopentadiene, C5H6", "Cp": "cyclopentadienyl, C5H5"}, "about": "A calculated cycle of thermal atomic layer deposition (ALD), in growth on one face of the film itself, so it says nothing of nucleation on another material. Its values are calculated, and use a measurement only where they say so. The precursor and the process may never have been tried, and volatility wasn't calculated. * marks an adsorbed species, (g) a gas and (s) a solid. Formulas show which atoms are joined, and no multiple bonds.", "caveat": "In rev-vdW-DF2's tests of this slab with Cl, CO and an adatom, a finer k-mesh than the energies' moved an energy of adsorption by up to 0.02 eV (2.5%), a wider cell (where the site was the same) by 0.009 eV (1.1%), and more held layers by 0.01 eV (1.2%), where the percentages are of those energies' mean size.", "series": ["Thermal ALD on NiSi₂(111) with SiCl4 and then H2, in which the metal's precursor changes", "Thermal ALD on NiSi₂(111) from NiCp2, in which the co-reactant changes", "Thermal ALD from NiCp2 and SiCl4 and then H2, in which the film or its face changes"], "conditions": "NiCp2 at 10 Pa for 2 s, then SiCl4 at 100 Pa for 10 s, then H2 at 100 Pa for 10 s, each followed by 5 s in vacuum.", "method": {"slab": "The slab was cut from the crystal at rev-vdW-DF2's lattice (a = 5.437 Å), and is 10.9 Å thick, with its lowest 50% of atoms held and Si outermost. In rev-vdW-DF2 it had the lowest surface energy of 18 endings of 9 low-index faces that aren't polar, each in its smallest cell, at chemical potentials midway between those of the film's equilibria with its two neighbouring solids.", "dft": "Plane-wave PAW DFT in our DFT code. Each adsorbed fragment and each step was calculated alone on a slab about 11 to 14 Å wide. Learned potentials proposed poses and paths, and rev-vdW-DF2 gave the structures and the adsorbates' harmonic vibrations. r²SCAN+rVV10, optB88-vdW and RPBE are single points on those. optB88-vdW is close kin to rev-vdW-DF2, so their agreement shows little. RPBE has no dispersion, and can leave a molecule unbound on those structures, which acts as a false barrier to its landing, so its kinetics means little for bulky precursors.", "network": "The steps were listed by rule: the loss of each ligand, the scissions of small fragments, chosen transfers of H and of ligands, and the ways to volatile products. A step outside that list may be faster. A metal complex or silane that any of our cycles doses is taken only in the pose in which it lands, even where a step makes it on the face. Some have a form that is lower by 0.2 to about 2 eV, so such a step can be far too slow. A larger ligand breaks down only by the one or two routes that a rough search with the learned potential PET-MAD found easiest, and takes H in one order. That choice matters: for one Ru precursor, adding other cycles' carbon fragments cut the growth 7 to 600 times, and the precursor's own deposition thousands of times.", "rates": "Harmonic transition-state theory, on the adsorbates' own modes less a saddle's lowest, with those under 50 cm⁻¹ raised to that, and ideal gases with their full entropy. There's no tunnelling, and equivalent paths count once. Diffusion and a molecule's landing in its adsorbed state are assumed to have no barrier. An atom joins or leaves a solid, with no barrier, as a bare adatom. On a flat face a lone one usually lies well above the solid, so the last ligand may leave more easily at a real step or island. A metal atom can also do so with one of the face's O, as at a kink, and in a further run with one halogen. Either can give etching, which may or may not be real. Where DFT's layers of a compound film's own elements, or of Al or Zn, gather into islands, atoms also pass straight between those and the solids, which can speed etching as well as growth, though a step's values are a lone adatom's. Other atoms first have to leave theirs.", "simulation": "Our own mean-field rate equations, with 15 sites a nm² and nothing fitted to measurements, ran from the clean face for up to 100 cycles. Residues can go on building up for thousands, so even a growth that isn't marked as still changing may later fall, or stop. By-products never return, one with a metal, Si or B but no C or H leaves no faster than its vapour pressure in that functional allows (where it isn't also a reactant, and the calculated solids and 100 Pa of O2 can make it up; RPBE's is often many powers of ten above the others', and can give false etching), and the face keeps its structure. In a cycle, residues stay on top and block the face, and a solid that their chemical potentials favour is only noted. The precursor was also run by itself, on the steps that all its cycles on this face share, and once more with its metal's carbides, nitrides, oxides and phosphides free to grow and one atomic layer of the film within reach. Any carbon of its own can also become graphite, with no barrier, in a third such run, and in no other. In those three its own O, and its N except on a nitride, are crowded as its other fragments are. No other solid has a surface of its own, so the model can miss the growth of an oxide that ends a real window. The cycles ended sooner only where they repeated exactly, or were very slow to integrate. Any others are marked as still changing if their deposit varied by over 5% plus 0.005 atoms a nm² in the last 30, unless they swing. A swing's mean can depend on the time steps. The metal and each calculated compound of the film's two elements can grow, with no barrier to nucleation or to mixing, though a bare metal atom reaches a compound only through its pure solid, and one atomic layer of the earlier film can react in each cycle, or in the whole of a reactant's run by itself. Many windows rest on that depth. Si or B that nothing takes up stays adsorbed, so its dose limits itself by assumption. Bare foreign adatoms that are under 1e-20 a site name no solid, unless the face also holds islands of them, or bare carbon chains.", "crowding": "A fragment's binding weakens as in DFT's layers of it, or of one with the same two or more atoms other than H, and steeply beyond the densest, which a small cell can make too sharp for a large ligand. Any other, and NH3, is raised by the layer's spreading pressure times its van der Waals footprint, and if it's volatile by at most its binding. Any attraction in DFT's layers is left out, unless single atoms gather into islands. A gas with a calculated vapour pressure counts as volatile above 1e-4 Pa, a sharp switch that can itself start or stop the growth. Only this cycle's own layers lend their curves, so another cycle on this face may crowd the same fragment differently. A molecule that may lie on top of the layer takes almost no room, so one that evaporates slowly can pile up past a layer. A metal complex's saddle is raised as its reactants are, and any other by the mean of its two sides. There are no hydrogen bonds between unlike species, so NH3 and H2O are hindered too much. In 5678 of our rev-vdW-DF2 calculations of a fragment or a saddle in a layer of another, made after this rule was chosen, the mean rise was 0.52 eV, and 0.80 eV by this rule, whose mean error was 0.50 eV (77% of the rises' mean size). 40% of those layers were of O, CO, Cl or F, and 75% on pure metals. A full layer can jam, since a step's products need their whole size in it, which can give a false lack of growth. Growth can be very sensitive to those sizes: making one residue 7% smaller cut one cycle's a hundredfold, and giving fragments that differ only in H their own sizes, in place of one, moved some onsets by over 200 K, in several functionals alike. The model also assumes that H crowds only H, that bare metal atoms crowd only each other, that a co-reactant's own O, N, halogen, Si, B, Al or Zn species crowd only each other (but for O beside a halide or oxide precursor), and that all the rest crowd each other. In DFT's layers those groups do crowd each other. The assumption stands in for a real layer's defects and for reactions on top of it, so the groups' amounts can add up to more than a real face holds. One further run has a single group. Where a layer was calculated in two cells, and its lone fragment binds more strongly in the wider one than in the narrower, that gain is left out, as is any smaller repulsion."}, "checks_against_measurements": ["This model missed our pass mark against published processes (70% of each outcome right, and temperatures within 50 K, better than guessing their median and 75% in order). So did an earlier version, whose cases guided its changes. It ran at its own doses, on flat faces, and is fitted to no case, but wasn't built blind to any. Growth counted, self-limited or not, at any temperature that the paper tried, unless one foreign solid stayed favoured. The figures are rev-vdW-DF2's. Its new cases are too few for a pass. Of 6 processes that grew the metal, it grew it in 3, but all of those are just old cases with one more dose. In 6 that grew an oxide or a nitride, it grew no metal, but nothing else either. For 7 precursors, its temperatures of decomposition were a mean 219 K from the published ones (42% of the absolute temperature; +162 K with its sign), or 120 K (23%; +40 K) if their carbon can become graphite, against 85 K for guessing their median. Many of the published ones are only upper bounds, and one is disputed. On the old cases, which are no test of the changes, it grew the metal in 19 of the 24 that did (RPBE in 4, and rev-vdW-DF2 in 2 if every adsorbate crowds every other), and wrongly in 3 of the 11 that didn't. It was off by 78 K (16%; +58 K) in 18 lowest reported temperatures of growth, against 47 K for guessing, and by 267 K (50%; +255 K) in 8 of decomposition, or 126 K (24%; +37 K) with graphite, against 86 K. Temperatures outside 50 to 650 °C count as those ends, and without graphite 9 of the 15 precursors didn't decompose below 650 °C. Most of the processes that grew the metal burn the ligands of Ru, Rh or Ir, and none confirms the model's growth from a chloride, or of a silicide or an aluminide.", "Against the tabulated enthalpies of 26 whole reactions of 12 precursors (halides, carbonyls and RuO₄), for each molecule of precursor, the mean absolute error was 1.57 eV (47% of the mean size) in rev-vdW-DF2, 1.59 (47%) in r²SCAN+rVV10, 1.94 (57%) in optB88-vdW and 1.76 (52%) in RPBE. Every one was too far uphill in every method, so the methods' spread doesn't show this error. VASP repeated three of them in all but RPBE, and was a further 0.05 to 0.36 eV uphill (2% to 13% of the error). In rev-vdW-DF2, 93 differences between them of over 0.3 eV (5.1 on average) were 15% off, and 95% had the right sign. So rev-vdW-DF2 missed our pass mark (0.5 eV and 15%). For 3 that burn two precursors' ligands, the mean absolute error was 5.53 eV (8.9% of the mean size) in rev-vdW-DF2, 4.46 (7.1%) in r²SCAN+rVV10, 5.67 (9.1%) in optB88-vdW and 4.88 (7.8%) in RPBE. So rev-vdW-DF2 missed our pass mark (the same).", "Against 15 barriers of small molecules on Ru, Rh, Ir and NiAl, derived from measurements (three are those of functionals that match molecular beams, one of them RPBE), the mean absolute error was 0.41 eV (46% of the mean size) in rev-vdW-DF2, 0.50 (55%) in r²SCAN+rVV10, 0.35 (39%) in optB88-vdW and 0.16 (18%) in RPBE. On average rev-vdW-DF2 put the 7 from the gas 0.56 eV (77%) too low, the 5 splittings on the surface 0.29 eV (31%) too low and the 3 recombinations 0.28 eV (22%) too high. In rev-vdW-DF2, 29 differences between them of over 0.2 eV (0.87 on average) were 58% off, and 86% had the right sign. So rev-vdW-DF2 missed our pass mark (0.2 eV and 25%, with differences under 50% off and 85% right in sign). RPBE met it. Trends between faces are barely tested. No measured case had a halogen, a precursor or a large ligand, or was on Mo or a silicide.", "Against 9 binding energies of H, O and small molecules on Ru, Rh and Ir, derived from measurements, the mean absolute error was 0.33 eV (29% of the mean size) in rev-vdW-DF2, 0.49 (43%) in r²SCAN+rVV10, 0.33 (29%) in optB88-vdW and 0.29 (25%) in RPBE. In rev-vdW-DF2, all of them were too strong. RPBE's error is mostly that of NH₃ and two alkanes, which it binds too weakly or not at all. In rev-vdW-DF2, 7 differences between them of over 0.2 eV (0.61 on average) were 25% off, and 100% had the right sign. So rev-vdW-DF2 missed our pass mark (0.2 eV and 25%, with differences under 50% off and 85% right in sign). Trends between faces are barely tested. No measured case had a halogen, a precursor or a large ligand, or was on Mo or a compound."], "this_network": {"fragments": 71, "steps": {"with a saddle": 93, "with no saddle on their lowest proposed path": 2, "with an estimated top": 1, "dropped, since a fragment of theirs falls apart by itself": 1}, "layers": 14}, "how_steps_are_given": "Each functional's list is the reaction energy and the barrier (electronic, in eV), and log10 of the rate constant per second at 200, 300 and 400 °C. All are for the bare face, and count from reactants that lie apart, so crowding changes them. A rate is the constant times each reactant's coverage, and a landing's is for one site at its dose's pressure. The bonds and the prefactor are rev-vdW-DF2's, and the prefactor goes with the electronic barrier at 300 °C. The lists of fastest steps rank only scissions, chosen transfers and desorption, and not additions or most other reverse steps, which may be faster.", "cycle": {"simulation": "rev-vdW-DF2's at 375 °C", "outcome": "self-limited growth, off the film's composition, with solid C favoured", "its last cycle's balance for each Ni atom, to two figures, without traces but with side reactions, which an endless supply of gas can make huge": "NiCp2(g) + 0.42 SiCl4(g) + 1.8 H2(g) → 0.022 Ni31Si12(s) + 0.15 Ni2Si(s) + 2 CpH(g) + 1.7 HCl(g)", "route": "One closed route along that cycle's net flows, for one unit of Ni31Si12. Others run beside it, so its net reaction needn't be the balance.", "net": {"reaction": "31 NiCp2(g) + 12 SiCl4(g) + 55 H2(g) → Ni31Si12(s) + 62 CpH(g) + 48 HCl(g)", "electronic energy, and free energy at 200, 300 and 400 °C with each gas at 1 bar, in eV": {"rev-vdW-DF2": [-13.6, -22.89, -25.74, -28.3], "r²SCAN+rVV10": [0.75, -8.54, -11.39, -13.95], "optB88-vdW": [-9.79, -19.08, -21.93, -24.49], "RPBE": [-16.42, -25.71, -28.56, -31.13]}, "agreement": "The functionals agree on the sign at 300 °C, where they differ by up to 17.17 eV, or 78% of its mean size.", "by_other_methods": {"about": "Enthalpy at 298 K, partly from measurement. The gases and the solid's free atoms are in each method, in Gaussians, with rev-vdW-DF2's vibrations. The atoms condense by their elements' measured enthalpies of sublimation (CRC Handbook, 2000), and a compound forms from its elements in rev-vdW-DF2. It has no spin–orbit coupling, whose lowering of a heavy atom would put deposition further downhill. No rate or simulation uses it. Against the tabulated enthalpies of 12 reductions of gaseous halides and oxides by H₂, the mean absolute error was 0.46 eV (20% of the mean size) in ωB97M-V, 0.55 (23%) in ωB97M(2) and 0.35 (15%) in CCSD(T). So ωB97M-V missed our pass mark (0.5 eV and 15%). On the 26 reactions by which the slabs' methods were checked, the mean absolute error was 0.72 eV (21% of the mean size) in ωB97M-V, 0.85 (25%) in ωB97M(2) and 0.32 (9.4%) in CCSD(T). On the 3 that burn ligands, the mean absolute error was 1.68 eV (2.7% of the mean size) in ωB97M-V, 1.68 (2.7%) in ωB97M(2) and 0.32 (2.1%) in CCSD(T) (on the 1 that gave a value). No scored case had Rh or Ir. The double hybrid ωB97M(2) can break down on Ni and Co complexes: it gives 4.0 eV for Ni(CO)4 → Ni + 4 CO, over twice CCSD(T)'s 1.9. No scored case had Co.", "enthalpy_at_25_°C_eV": {"CCSD(T)": 9.64, "ωB97M-V": -8.33, "ωB97M(2)": 20.07}}}, "doses": [{"dose": "NiCp2", "sum": "31 NiCp2(g) → 31 Ni(cyclo[CCHCHCHCH])* + 31 CpH(g)", "steps": [{"step": "NiCp2(g) → NiCp2*", "times": "31", "rev-vdW-DF2": [-1.22, 0.0, 3.8, 3.7, 3.7], "r²SCAN+rVV10": [-1.02, 0.0, 3.8, 3.7, 3.7], "optB88-vdW": [-1.25, 0.0, 3.8, 3.7, 3.7], "RPBE": [-0.12, 0.0, -1.4, -1.4, -1.4]}, {"step": "NiCp2* → Ni(Cp)* + (Cp)*", "times": "31", "note": "Its top is the highest of several saddles.", "rev-vdW-DF2": [-1.87, 0.63, 6.7, 7.9, 8.7], "r²SCAN+rVV10": [-1.91, 0.54, 7.7, 8.7, 9.4], "optB88-vdW": [-1.89, 0.55, 7.6, 8.6, 9.3], "RPBE": [-1.37, 0.68, 6.2, 7.4, 8.3], "bonds_at_the_saddle": "Ni–C 2.12 Å", "log10_prefactor": 13.4}, {"step": "Ni(Cp)* → Ni(cyclo[CCHCHCHCH])* + H*", "times": "31", "rev-vdW-DF2": [0.12, 1.84, -4.5, -1.4, 0.8], "r²SCAN+rVV10": [-0.03, 1.97, -5.9, -2.5, -0.1], "optB88-vdW": [0.07, 1.83, -4.4, -1.3, 0.9], "RPBE": [0.1, 1.77, -3.7, -0.7, 1.4], "bonds_at_the_saddle": "C–H 1.73 Å", "log10_prefactor": 14.8}, {"step": "(Cp)* + H* → CpH*", "times": "31", "rev-vdW-DF2": [-0.36, 0.89, 3.7, 5.2, 6.3], "r²SCAN+rVV10": [-0.34, 0.99, 2.6, 4.3, 5.6], "optB88-vdW": [-0.31, 0.96, 2.9, 4.6, 5.8], "RPBE": [-0.25, 0.92, 3.3, 4.9, 6.1], "bonds_at_the_saddle": "C–H 1.33 Å", "log10_prefactor": 13.0}, {"step": "CpH* → CpH(g)", "times": "31", "rev-vdW-DF2": [1.46, 1.46, 3.5, 6.1, 7.8], "r²SCAN+rVV10": [1.65, 1.65, 1.5, 4.4, 6.4], "optB88-vdW": [1.48, 1.48, 3.3, 5.9, 7.7], "RPBE": [0.45, 0.45, 13.0, 13.1, 13.1], "log10_prefactor": 18.9}]}, {"dose": "SiCl4", "sum": "24 Ni* + 12 SiCl4(g) → 12 Ni2Si(s) + 48 Cl*", "steps": [{"step": "SiCl4(g) → SiCl4*", "times": "12", "rev-vdW-DF2": [-0.4, 0.0, 4.8, 4.8, 4.7], "r²SCAN+rVV10": [-0.42, 0.0, 4.8, 4.8, 4.7], "optB88-vdW": [-0.52, 0.0, 4.8, 4.8, 4.7], "RPBE": [0.23, 0.23, -1.0, -0.3, 0.2]}, {"step": "SiCl4* → SiCl3* + Cl*", "times": "12", "rev-vdW-DF2": [-1.06, 0.61, 5.9, 7.0, 7.8], "r²SCAN+rVV10": [-1.16, 0.79, 4.0, 5.4, 6.4], "optB88-vdW": [-1.07, 0.62, 5.8, 7.0, 7.8], "RPBE": [-0.8, 1.05, 1.3, 3.2, 4.5], "bonds_at_the_saddle": "Si–Cl 2.27 Å", "log10_prefactor": 12.4}, {"step": "SiCl3* → SiCl2* + Cl*", "times": "12", "rev-vdW-DF2": [0.07, 0.85, 3.6, 5.1, 6.2], "r²SCAN+rVV10": [0.15, 1.01, 1.8, 3.7, 5.0], "optB88-vdW": [0.09, 0.93, 2.7, 4.4, 5.6], "RPBE": [0.03, 1.05, 1.4, 3.3, 4.7], "bonds_at_the_saddle": "Si–Cl 2.32 Å", "log10_prefactor": 12.6}, {"step": "SiCl2* → SiCl* + Cl*", "times": "12", "rev-vdW-DF2": [-0.21, 0.19, 10.7, 11.0, 11.2], "r²SCAN+rVV10": [-0.26, 0.22, 10.4, 10.8, 11.0], "optB88-vdW": [-0.19, 0.22, 10.3, 10.7, 11.0], "RPBE": [-0.19, 0.22, 10.3, 10.7, 11.0], "bonds_at_the_saddle": "Si–Cl 2.41 Å", "log10_prefactor": 12.7}, {"step": "SiCl* → Cl* + Si*", "times": "12", "rev-vdW-DF2": [-0.56, 0.34, 9.0, 9.7, 10.1], "r²SCAN+rVV10": [-0.58, 0.38, 8.5, 9.2, 9.7], "optB88-vdW": [-0.59, 0.35, 8.9, 9.5, 10.0], "RPBE": [-0.55, 0.43, 8.1, 8.9, 9.4], "bonds_at_the_saddle": "Si–Cl 3.57 Å", "log10_prefactor": 12.6}, {"step": "Ni* → Ni(s)", "times": "24", "reaction_energy_eV": {"rev-vdW-DF2": 0.28, "r²SCAN+rVV10": 0.28, "optB88-vdW": 0.23, "RPBE": 0.4}}, {"step": "3/2 Ni(s) + Si* → 1/2 Ni3Si2(s)", "times": "16", "reaction_energy_eV": {"rev-vdW-DF2": -1.36, "r²SCAN+rVV10": -1.48, "optB88-vdW": -1.18, "RPBE": -1.24}}, {"step": "2 Ni3Si2(s) → 3 Ni2Si(s) + Si*", "times": "4", "reaction_energy_eV": {"rev-vdW-DF2": 0.36, "r²SCAN+rVV10": 0.49, "optB88-vdW": 0.22, "RPBE": 0.26}}]}, {"dose": "H2", "sum": "12 Ni2Si(s) + 31 Ni(cyclo[CCHCHCHCH])* + 55 H2(g) + 48 Cl* → Ni31Si12(s) + 24 Ni* + 31 CpH(g) + 48 HCl(g)", "steps": [{"step": "Ni(cyclo[CCHCHCHCH])* → Ni* + cyclo[CCHCHCHCH]*", "times": "31", "note": "Its lowest proposed path had no saddle. Any further barrier is the height of a pose on that path over the lowest one.", "rev-vdW-DF2": [0.24, 0.64, 6.8, 8.0, 8.9], "r²SCAN+rVV10": [0.27, 0.77, 5.4, 6.9, 7.9], "optB88-vdW": [0.29, 0.66, 6.6, 7.9, 8.8], "RPBE": [0.32, 0.76, 5.5, 7.0, 8.0], "log10_prefactor": 13.6}, {"step": "H2(g) → H2*", "times": "55", "rev-vdW-DF2": [-0.05, 0.0, 5.8, 5.7, 5.7], "r²SCAN+rVV10": [-0.04, 0.0, 5.8, 5.7, 5.7], "optB88-vdW": [-0.06, 0.0, 5.8, 5.7, 5.7], "RPBE": [0.02, 0.02, 5.8, 5.7, 5.7]}, {"step": "31/7 Ni2Si(s) → 2/7 Ni31Si12(s) + Si*", "times": "2.71", "reaction_energy_eV": {"rev-vdW-DF2": 1.33, "r²SCAN+rVV10": 1.52, "optB88-vdW": 1.13, "RPBE": 1.21}}, {"step": "H2* → 2 H*", "times": "55", "rev-vdW-DF2": [-0.52, 0.8, 1.8, 3.0, 3.9], "r²SCAN+rVV10": [-0.79, 0.79, 1.9, 3.2, 4.0], "optB88-vdW": [-0.54, 0.83, 1.5, 2.8, 3.7], "RPBE": [-0.45, 0.91, 0.6, 2.1, 3.1], "bonds_at_the_saddle": "H–H 1.08 Å", "log10_prefactor": 10.1}, {"step": "cyclo[CCHCHCHCH]* + H* → (Cp)*", "times": "31", "rev-vdW-DF2": [-0.08, 1.25, 0.3, 2.6, 4.2], "r²SCAN+rVV10": [0.07, 1.33, -0.5, 1.9, 3.6], "optB88-vdW": [-0.13, 1.31, -0.4, 2.0, 3.7], "RPBE": [-0.25, 1.25, 0.3, 2.5, 4.2], "bonds_at_the_saddle": "C–H 1.75 Å", "log10_prefactor": 13.6}, {"step": "(Cp)* + H* → CpH*", "times": "31", "values": "as above"}, {"step": "CpH* → CpH(g)", "times": "31", "values": "as above"}, {"step": "Cl* + H* → HCl*", "times": "48", "rev-vdW-DF2": [1.38, 1.63, -3.2, -0.4, 1.7], "r²SCAN+rVV10": [1.62, 1.89, -6.0, -2.6, -0.3], "optB88-vdW": [1.44, 1.69, -3.9, -0.9, 1.2], "RPBE": [1.24, 1.66, -3.6, -0.6, 1.4], "bonds_at_the_saddle": "Cl–H 1.53 Å", "log10_prefactor": 14.0}, {"step": "HCl* → HCl(g)", "times": "48", "rev-vdW-DF2": [0.2, 0.2, 12.0, 12.2, 12.3], "r²SCAN+rVV10": [0.2, 0.2, 12.0, 12.2, 12.3], "optB88-vdW": [0.23, 0.23, 11.7, 11.9, 12.1], "RPBE": [-0.01, 0.0, 13.0, 13.1, 13.1], "log10_prefactor": 13.9}, {"step": "Ni* → Ni(s)", "times": "7", "values": "as above"}, {"step": "Ni(s) + Si* → NiSi(s)", "times": "7", "reaction_energy_eV": {"rev-vdW-DF2": -1.08, "r²SCAN+rVV10": -1.17, "optB88-vdW": -0.95, "RPBE": -0.95}}, {"step": "31/19 NiSi(s) → 1/19 Ni31Si12(s) + Si*", "times": "4.29", "reaction_energy_eV": {"rev-vdW-DF2": 0.63, "r²SCAN+rVV10": 0.71, "optB88-vdW": 0.53, "RPBE": 0.49}}]}]}, "competing_reactions": {"fastest_steps_of_each_reactant_and_ligand": {"NiCp2*": [{"step": "NiCp2* → NiCp2(g)", "rev-vdW-DF2": [1.22, 1.22, 6.4, 8.5, 10.0], "r²SCAN+rVV10": [1.02, 1.02, 8.5, 10.2, 11.4], "optB88-vdW": [1.25, 1.25, 6.1, 8.3, 9.8], "RPBE": [0.12, 0.12, 13.0, 13.1, 13.1], "log10_prefactor": 19.2}, {"step": "NiCp2* → Ni(Cp)* + (Cp)*", "values": "as above"}, {"step": "NiCp2* + H* → Ni(Cp)* + CpH*", "note": "Its top isn't a converged saddle, but is held where a learned potential's was.", "rev-vdW-DF2": [-2.23, 0.64, 6.7, 7.9, 8.7], "r²SCAN+rVV10": [-2.25, 0.55, 7.5, 8.6, 9.3], "optB88-vdW": [-2.19, 0.62, 6.8, 8.0, 8.8], "RPBE": [-1.62, 0.61, 7.0, 8.1, 8.9], "log10_prefactor": 13.5}], "SiCl4*": [{"step": "SiCl4* → SiCl4(g)", "rev-vdW-DF2": [0.4, 0.4, 12.0, 12.6, 12.9], "r²SCAN+rVV10": [0.42, 0.42, 11.8, 12.4, 12.8], "optB88-vdW": [0.52, 0.52, 10.8, 11.6, 12.1], "RPBE": [-0.23, 0.0, 13.0, 13.1, 13.1], "log10_prefactor": 16.1}, {"step": "SiCl4* → SiCl3* + Cl*", "values": "as above"}], "H2*": [{"step": "H2* → H2(g)", "rev-vdW-DF2": [0.05, 0.05, 11.3, 11.2, 11.1], "r²SCAN+rVV10": [0.04, 0.04, 11.4, 11.3, 11.2], "optB88-vdW": [0.06, 0.06, 11.1, 11.1, 11.0], "RPBE": [-0.02, 0.0, 12.0, 11.8, 11.6], "log10_prefactor": 11.6}, {"step": "H2* → 2 H*", "values": "as above"}], "(Cp)*": [{"step": "(Cp)* → cyclo[CCHCHCHCH]* + H*", "rev-vdW-DF2": [0.08, 1.33, -0.6, 1.6, 3.2], "r²SCAN+rVV10": [-0.07, 1.25, 0.2, 2.3, 3.7], "optB88-vdW": [0.13, 1.44, -1.8, 0.6, 2.3], "RPBE": [0.25, 1.5, -2.4, 0.1, 1.9], "bonds_at_the_saddle": "C–H 1.75 Å", "log10_prefactor": 13.3}, {"step": "(Cp)* → CHCHCHCHCH*", "rev-vdW-DF2": [0.44, 1.66, -4.8, -1.9, 0.2], "r²SCAN+rVV10": [0.29, 1.63, -4.4, -1.5, 0.5], "optB88-vdW": [0.39, 1.69, -5.1, -2.1, 0.0], "RPBE": [0.52, 1.88, -7.1, -3.8, -1.4], "bonds_at_the_saddle": "C–C 2.45 Å", "log10_prefactor": 12.8}]}, "the_precursor_alone": {"about": "One dose and purge of the precursor on the clean face at 400 °C, in rev-vdW-DF2's simulation.", "gases_given_off_less_taken_up_per_nm2": {"NiCp2(g)": -3.9, "CpH(g)": 3.9, "C2H2(g)": 0.038}, "left_on_each_nm2": {"cyclo[CCHCHCHCH]*": 3.9, "Si*": 0.91}, "one_of_its_routes": "NiSi2(s) + NiCp2(g) → 2 NiSi(s) + CpH(g) + cyclo[CCHCHCHCH]*", "steps": [{"step": "NiCp2(g) → NiCp2*", "values": "as above"}, {"step": "NiCp2* → Ni(Cp)* + (Cp)*", "values": "as above"}, {"step": "Ni(Cp)* → Ni* + (Cp)*", "rev-vdW-DF2": [0.28, 0.51, 7.8, 8.8, 9.4], "r²SCAN+rVV10": [0.31, 0.62, 6.7, 7.8, 8.6], "optB88-vdW": [0.23, 0.49, 8.0, 8.9, 9.5], "RPBE": [0.17, 0.51, 7.9, 8.8, 9.4], "bonds_at_the_saddle": "Ni–C 2.39 Å", "log10_prefactor": 13.2}, {"step": "(Cp)* → cyclo[CCHCHCHCH]* + H*", "values": "as above"}, {"step": "(Cp)* + H* → CpH*", "values": "as above"}, {"step": "CpH* → CpH(g)", "values": "as above"}, {"step": "Ni* → Ni(s)", "values": "as above"}, {"step": "NiSi2(s) → NiSi(s) + Si*", "times": "2", "reaction_energy_eV": {"rev-vdW-DF2": 0.1, "r²SCAN+rVV10": 0.3, "optB88-vdW": -0.01, "RPBE": 0.04}}, {"step": "1/2 Ni(s) + Si* → 1/2 NiSi2(s)", "times": "2", "reaction_energy_eV": {"rev-vdW-DF2": -0.59, "r²SCAN+rVV10": -0.73, "optB88-vdW": -0.47, "RPBE": -0.49}}]}, "by_thermodynamics": {"about": "Each reactant's most favourable overall reaction by itself or with the film, whatever its rate, among the calculated solids and this network's gases, by rev-vdW-DF2's free energy at 300 °C.", "NiCp2": {"reaction": "11 NiSi2(s) + NiCp2(g) → 12 NiSi(s) + 10 SiC(s) + 5 H2(g)", "electronic energy, and free energy at 200, 300 and 400 °C with each gas at 1 bar, in eV": {"rev-vdW-DF2": [-9.25, -11.6, -11.86, -12.13], "r²SCAN+rVV10": [-8.64, -10.99, -11.25, -11.52], "optB88-vdW": [-10.28, -12.62, -12.89, -13.16], "RPBE": [-5.39, -7.73, -7.99, -8.26]}, "agreement": "The functionals agree on the sign at 300 °C, where they differ by up to 4.90 eV, or 45% of its mean size."}, "SiCl4": "none", "H2": "none"}, "decomposition_in_the_gas": {"method": "Single points in Gaussian bases in our DFT code, on PBE0-D3(BJ) structures, for the single steps that a search with the learned potential OrbMol-v2 found likeliest. Saddles have transition-state theory's rates, and bonds that break without one a ceiling, from rejoining at every collision. The rates are for 10 Pa of the vapour in 100 Pa of N2, and are forward ones alone, so less is lost where the products rejoin. Surfaces, chains and routes of several steps aren't counted, and can be far faster. Against 5 measured rates of silanes' and aluminium alkyls' eliminations at high pressure, the rates were off by a mean factor of 18.1 in ωB97M-V, 19.8 in PBE0-D3(BJ) and 86.0 in r²SCAN-D4. As free-energy barriers, in ωB97M-V, 8 differences between them of over 0.2 eV (0.68 on average) were 29% off, and 100% had the right sign. So ωB97M-V missed our pass mark (tenfold, with differences under 50% off and 85% right in sign). No transition metal's rate was checked, nor the slowing at low pressure. These rates aren't in the simulation.", "NiCp2": {"fastest_at_400_°C": "NiCp2 → NiCp + Cp", "doubts": ["Some of these results are doubtful; see the notes after them."], "log10 of a ceiling on the calculated channels' forward rate per second at 200, 300 and 400 °C": {"ωB97M-V": [-16.3, -10.0, -5.5], "PBE0-D3(BJ)": [-17.3, -10.8, -6.2], "r²SCAN-D4": [-20.6, -13.5, -8.5], "ωB97M(2)": [-19.8, -12.8, -7.9], "CCSD(T)": [-20.6, -13.5, -8.5]}, "notes_on_the_results": {"doubts": ["ωB97M-V's energy of NiCp2 → NiCp + Cp is 38 kJ/mol below CCSD(T)'s 390 (both electronic), so the main value is unsure."]}}, "SiCl4": {"fastest_at_400_°C": "SiCl4 → SiCl3 + Cl", "log10 of a ceiling on the calculated channels' forward rate per second at 200, 300 and 400 °C": {"ωB97M-V": [-33.7, -25.2, -19.3], "PBE0-D3(BJ)": [-31.8, -23.6, -18.0], "r²SCAN-D4": [-31.6, -23.5, -17.9], "ωB97M(2)": [-33.3, -24.9, -19.1], "CCSD(T)": [-32.7, -24.4, -18.6]}}, "H2": {"fastest_at_400_°C": "H2 → 2 H", "log10 of a ceiling on the calculated channels' forward rate per second at 200, 300 and 400 °C": {"ωB97M-V": [-39.8, -31.6, -25.8], "PBE0-D3(BJ)": [-38.0, -30.1, -24.5], "r²SCAN-D4": [-39.4, -31.3, -25.6], "ωB97M(2)": [-39.8, -31.6, -25.8], "CCSD(T)": [-40.2, -31.9, -26.1]}}}}, "simulated_growth": {"about": "Simulated every 25 °C. Growth is the metal's atoms a nm² in the last cycle, and counts from 0.15. It's unlimited, as in chemical vapour deposition, if it's over 30 or if a dose of the precursor by itself still deposits over a quarter as much after 200 to 1,900 s of it, on the shared steps, which lack any traps or routes that this cycle's add. That deposit may then still be changing, by tenfold or more. What one reactant deposits otherwise is named at about that share, and etching is a net loss of the metal. Such rates assume an endless supply of gas. Self-limited growth needn't be saturated, since the cycle may clear the residues that stop a reactant by itself. A window is where growth is self-limited, the metal's share of the deposit is within 9 at.% of the film's, the precursor doesn't go on depositing with its residues, and no foreign solid is named. One is named only if it's favoured at the end of every dose (in unlimited growth, of the precursor's), among the elements and the incomplete set of compounds, nearly all binary, that were calculated. The face also has to hold over one atom a nm² of each of its foreign elements, even if only in whole ligands, so a solid may be favoured within a window too. Of several, the one that gains most for each of its atoms is named, though another may be more stable. All four functionals put every checked deposition from a halide, a carbonyl or RuO4 too far uphill, by about half of its enthalpy's mean size, so a lack of growth, or etching, may be false even where they agree.", "doubt": "Any metal from the precursor by itself grows at this compound face's rates, though it would soon cover the face, so such growth may be false. The precursor's carbon has no sink in the model's main runs, so any that stays shuts the face, and limits the growth by assumption. A lack of deposition by the precursor alone, or a window's upper end, is therefore no sign that it's stable. In the other limit, if its carbon can also become graphite with no barrier, which may be too easy, the precursor alone first goes on depositing at 625 °C in rev-vdW-DF2. Only bare C atoms and chains become graphite, so any other fragments can jam the face, and delay that by over 100 K. Near or below the simulated amounts of Ni*, DFT's layers rebuild the face or react, so their saturation is unsure, and a real face may go on reacting.", "rev-vdW-DF2": {"outcomes": {"50 to 225 °C": "no growth of NiSi2", "250 to 300 °C": "no growth of NiSi2, with solid C favoured", "325 to 425 °C": "self-limited growth, off the film's composition, with solid C favoured", "450 °C": "self-limited growth, off the film's composition", "475 to 550 °C": "self-limited growth, off the film's composition, with solid C favoured", "575 to 625 °C": "self-limited growth, off the film's composition", "650 °C": "self-limited growth, off the film's composition; a dose converts or removes nearly all of the main solid within reach, so the amounts may depend on that assumed depth; the precursor by itself deposits more if its residues can form Ni3C (which is unstable to its elements at 300 °C, and so stands for an impure film)"}, "°C": [100, 150, 200, 250, 300, 350, 400], "Ni in a cycle": [0.005, 0, 0.02, 0.0073, 0.09, 0.44, 1.3], "Si in a cycle": [0, 0, 0, 0, 0.037, 0.19, 0.55], "Ni from the precursor alone, with no sink for its carbon": [0, 0.012, 0, 0, 0, 0, 0], "Ni from the precursor alone, if its residues can form solids, and its carbon graphite, with no barrier": [0, 0.012, 0, 0, 0, 0, 0], "still_changing_in_the_last_cycle": "200 and 250 °C", "earlier_cycles_that_did_grow_where_the_last_doesn't,_if_ten_or_more": {"275 °C": 30, "300 °C": 18}, "C left in broken ligands by its first dose": [10, 10, 17, 22, 20, 20, 20], "at_300_°C_where_the_cycles_give_no_growth": {"left_on_each_nm2": {"Ni*": 11, "Cl*": 3.4, "Ni(cyclo[CCHCHCHCH])*": 2.4, "NiCl*": 0.065}, "most_limiting_step": "Cl* + H* → HCl*, in the dose and purge of H2. Its barrier on the bare face is 1.63 eV. Made ten times faster both ways, it raises the growth a few cycles later from 0.091 to 0.34, the most of 11 tried that pile up no residue. Over the last 20 of 200 more cycles the mean growth is 0.24 with that haste, and 0.095 without."}}, "r²SCAN+rVV10": {"outcomes": {"50 to 375 °C": "no growth of NiSi2", "400 to 450 °C": "self-limited growth, off the film's composition, with solid C favoured", "475 to 550 °C": "self-limited growth, off the film's composition", "575 to 650 °C": "self-limited growth, off the film's composition, with solid C favoured"}, "°C": [100, 150, 200, 250, 300, 350, 400], "Ni in a cycle": [0, 0, 0.027, 0.011, 0.023, 0.06, 0.26], "Si in a cycle": [0, 0, 0, 0, 0, 0.022, 0.095], "Ni from the precursor alone, with no sink for its carbon": [0.0063, 0, 0, 0, 0, 0, 0], "Ni from the precursor alone, if its residues can form solids, and its carbon graphite, with no barrier": [0.0063, 0, 0, 0, 0, 0, 0], "still_changing_in_the_last_cycle": "200 to 250, 300, 350 and 550 to 575 °C", "earlier_cycles_that_did_grow_where_the_last_doesn't,_if_ten_or_more": {"275 °C": 30, "300 °C": 19, "325 °C": 12, "375 °C": 31}, "C left in broken ligands by its first dose": [7.2, 9.8, 16, 16, 16, 16, 15], "at_375_°C_where_the_cycles_give_no_growth": {"left_on_each_nm2": {"Ni*": 16, "Ni(cyclo[CCHCHCHCH])*": 2.4, "Cl*": 2.1, "NiCl*": 0.34}, "most_limiting_step": "Cl* + H* → HCl*, in the dose and purge of H2. Its barrier on the bare face is 1.89 eV. Made ten times faster both ways, it raises the growth a few cycles later from 0.13 to 0.51, the most of 14 tried that pile up no residue. Over the last 20 of 200 more cycles the mean growth is 0.49 with that haste, and 0.13 without."}}, "optB88-vdW": {"outcomes": {"50 to 200 °C": "no growth of NiSi2", "225 to 300 °C": "no growth of NiSi2, with solid C favoured", "325 to 550 °C": "self-limited growth, off the film's composition, with solid C favoured", "575 to 625 °C": "self-limited growth, off the film's composition", "650 °C": "self-limited growth, off the film's composition; the precursor by itself deposits more if its residues can form Ni3C (which is unstable to its elements at 300 °C, and so stands for an impure film)"}, "°C": [100, 150, 200, 250, 300, 350, 400], "Ni in a cycle": [0, 0.0067, 0.015, 0.024, 0.074, 0.31, 1.1], "Si in a cycle": [0, 0.0056, 0.013, 0, 0.036, 0.15, 0.48], "Ni from the precursor alone, with no sink for its carbon": [0, 0, 0, 0, 0, 0, 0], "Ni from the precursor alone, if its residues can form solids, and its carbon graphite, with no barrier": [0, 0, 0, 0, 0, 0, 0], "still_changing_in_the_last_cycle": "225 to 250 and 450 to 475 °C", "earlier_cycles_that_did_grow_where_the_last_doesn't,_if_ten_or_more": {"275 °C": 34, "300 °C": 23}, "C left in broken ligands by its first dose": [10, 10, 11, 18, 20, 20, 20], "at_300_°C_where_the_cycles_give_no_growth": {"left_on_each_nm2": {"Cl*": 5.5, "Ni(cyclo[CCHCHCHCH])*": 2.6, "Ni*": 1.5, "CHCHC*": 0.051}, "most_limiting_step": "Cl* + H* → HCl*, in the dose and purge of H2. Its barrier on the bare face is 1.69 eV. Made ten times faster both ways, it raises the growth a few cycles later from 0.074 to 0.2, the most of 12 tried that pile up no residue. Over the last 20 of 200 more cycles the mean growth is 0.17 with that haste, and 0.074 without."}}, "RPBE": {"outcomes": {"50 to 650 °C": "no growth of NiSi2"}, "°C": [100, 150, 200, 250, 300, 350, 400], "Ni in a cycle": [0, 0, 0, 0, 0, 0, 0], "Si in a cycle": [0, 0, 0, 0, 0, 0, 0], "Ni from the precursor alone, with no sink for its carbon": [0, 0, 0, 0, 0, 0, 0], "Ni from the precursor alone, if its residues can form solids, and its carbon graphite, with no barrier": [0, 0, 0, 0, 0, 0, 0], "C left in broken ligands by its first dose": [0, 0, 0, 0, 0, 0, 0], "at_400_°C_where_the_cycles_give_no_growth": {"left_on_each_nm2": {"Si*": 1.5}, "most_limiting_step": "NiCp2* → Ni(Cp)* + (Cp)*, in the dose and purge of NiCp2. Its barrier on the bare face is 0.68 eV. Made ten times faster both ways, it raises the growth a few cycles later from 1.7e-05 to 0.00017, the most of 12 tried that pile up no residue. Over the last 20 of 200 more cycles the mean growth is 0.00017 with that haste, and 1.7e-05 without."}}, "rev-vdW-DF2, if every adsorbate crowds every other": {"50 to 225 °C": "no growth of NiSi2", "250 to 525 °C": "no growth of NiSi2, with solid C favoured", "550 to 625 °C": "no growth of NiSi2", "650 °C": "no growth of NiSi2; the precursor by itself deposits more if its residues can form Ni3C (which is unstable to its elements at 300 °C, and so stands for an impure film)"}, "rev-vdW-DF2, if a metal atom can join or leave the film with one halogen, as at a kink": {"50 to 225 °C": "no growth of NiSi2", "250 to 300 °C": "no growth of NiSi2, with solid C favoured", "325 to 425 °C": "self-limited growth, off the film's composition, with solid C favoured", "450 °C": "self-limited growth, off the film's composition", "475 to 550 °C": "self-limited growth, off the film's composition, with solid C favoured", "575 to 625 °C": "self-limited growth, off the film's composition", "650 °C": "self-limited growth, off the film's composition; a dose converts or removes nearly all of the main solid within reach, so the amounts may depend on that assumed depth; the precursor by itself deposits more if its residues can form Ni3C (which is unstable to its elements at 300 °C, and so stands for an impure film)"}}, "one_simulated_cycle": {"about": "Cycle 100 of rev-vdW-DF2's simulation at 375 °C, on each nm². Only the largest amounts are given.", "doses": [{"dose": "NiCp2", "gases_given_off_less_taken_up": {"NiCp2(g)": -0.83, "CpH(g)": 0.73, "HCl(g)": 0.073, "H2(g)": 0.061}, "left_after_its_purge": {"Ni*": 14, "Ni(cyclo[CCHCHCHCH])*": 2.6, "Cl*": 2.1, "CHCHC*": 0.083, "NiCl*": 0.077}, "change_in_solids": {"Ni2Si(s)": -0.07}}, {"dose": "SiCl4", "gases_given_off_less_taken_up": {"SiCl4(g)": -0.35}, "left_after_its_purge": {"Ni*": 13, "Cl*": 3.4, "Ni(cyclo[CCHCHCHCH])*": 2.6, "NiCl*": 0.17, "CHCHC*": 0.084}, "change_in_solids": {"Ni2Si(s)": 0.51}}, {"dose": "H2", "gases_given_off_less_taken_up": {"H2(g)": -1.6, "HCl(g)": 1.3, "CpH(g)": 0.92}, "left_after_its_purge": {"Ni*": 14, "Cl*": 2.2, "Ni(cyclo[CCHCHCHCH])*": 1.6, "CHCHC*": 0.082, "NiCl*": 0.081}, "change_in_solids": {"Ni2Si(s)": -0.32, "Ni31Si12(s)": 0.026}}]}, "simulated_window_up_to_400_°C": {"rev-vdW-DF2": "none", "r²SCAN+rVV10": "none", "optB88-vdW": "none", "RPBE": "none", "agreement": "No functional has one.", "rev-vdW-DF2, if every adsorbate crowds every other": "none", "rev-vdW-DF2, if a metal atom can join or leave the film with one halogen, as at a kink": "none", "self-limited growth, without the window's other conditions": {"rev-vdW-DF2": "325 to 400 °C", "r²SCAN+rVV10": "400 °C", "optB88-vdW": "325 to 400 °C", "RPBE": "none"}}}